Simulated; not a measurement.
{"formula": "Ti2Co2Sn", "space_group": "R-3m", "property": "magnetic ground state among collinear orders", "method": {"name": "r²SCAN", "program": "dft", "known_error": "On metals of V to Ni other than oxides and halides in our tests, it told rightly whether a magnet has a net moment or is an antiferromagnet in 82 of 96, made strong magnets' net moments 14% too large on average, and gave moments to 13 of 22 that have no magnetic order. Its competing phases and elements may have used any of our builds. Put on one zero, their energies agreed within 0.13 meV per atom in nine of ten, but about one magnetic run in fifty ended in another state."}, "notes": ["The moments are spins alone, and a site's is that within a sphere whose radius is about 0.4 of its atom's shortest bond.", "The values with spin–orbit coupling rest on a further run, with no atom moved and the spins started along c. All the others leave it out.", "Moments that are too large can reverse the polarisation's sign, as they do in iron.", "r²SCAN puts the magnetic metals Cr, Fe and Co too low in energy beside many of their compounds, so one that has been made can seem unstable, most of all where that element is among its competing phases.", "In our tests r²SCAN made most magnetic metals' net moments too large, a few by over half. A weak moment can be several times too large, and even a large one may not be real."], "caution": "Some of these results are doubtful; see the notes after them.", "structure": {"cell": {"a": 4.293, "c": 13.65}, "sites": [["Ti", "6c", 0, 0, 0.2127], ["Co", "6c", 0, 0, 0.4072], ["Sn", "3a", 0, 0, 0]], "relaxed_in": "r²SCAN", "starting_structure": "a calculated one from the Alexandria database"}, "values": {"magnetic_order": "ferrimagnetic", "kind_of_order_is_decided_in_this_method": true, "net_moment_μB_per_formula_unit": 1.14, "magnetisation_T": 0.18, "site_moments_μB": {"Ti": -0.54, "Co": 1.38, "Sn": 0.03}, "spin_polarisation_at_fermi_level_percent": -1, "with_spin_orbit": {"sizes_of_spin_moments_μB": {"Ti": 0.56, "Co": 1.36}, "net_spin_moment_μB_per_formula_unit": 1.04}, "without_it_on_the_same_k_points": {"sizes_of_spin_moments_μB": {"Ti": 0.56, "Co": 1.36}, "net_spin_moment_μB_per_formula_unit": 1.05}, "list_of_orders": [{"order": "the ground state's order (spins opposed in none of the Co–Co pairs at 2.53 Å, all of the Co–Ti pairs at 2.56 Å and none of the Co–Co pairs at 3.19 Å)", "energy_meV_per_magnetic_atom": 0}, {"order": "spins opposed in all of the Co–Co pairs at 2.53 Å and none at 3.19 Å (0.1 μB on Ti)", "energy_meV_per_magnetic_atom": 26}, {"order": "spins opposed in all of the Co–Co pairs at 2.53 Å and 1/3 at 3.19 Å (no moment on Ti)", "energy_meV_per_magnetic_atom": 59}]}, "ground_state": {"method": "r²SCAN", "program": "dft", "energy_above_hull_meV_per_atom": 91}, "notes_on_the_results": {"notes": ["By their coarse meshes of k-points, the list's energies can be several meV off.", "The polarisation is averaged over about 0.1 eV, and is negative since it favours the minority spin.", "This is the lowest state found from 19 collinear starts. The list's distances and energies, per Co, are from rougher runs with fewer k-points, on the structure relaxed from parallel spins. Some spins of a parallel start turned over by themselves, so there is no relaxed parallel state to compare with. The list leaves out further states, from +71 up."]}}